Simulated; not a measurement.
{"formula": "Ga2GeTe", "space_group": "I-42d", "property": "point defect", "of": {"defect": "Ge on Te's site"}, "method": {"name": "DD-RSH-CAM supercell at one k-point, with the atoms held where r²SCAN+rVV10 left them after a search in PBEsol, and corrected for its size", "program": "VASP 6.6.1, with our DFT code for the band gap and the permittivities, and pydefect 0.10.1 for the correction", "known_error": "This sort of defect wasn't checked systematically, but donors' levels deeper than 0.1 eV were 0.4 eV from measured ones on average, and anion vacancies' 0.2 eV."}, "notes": ["Charges from 0 to −2 were calculated, in a supercell of 48 atoms whose images lie 11.1 Å apart. There, at one mean-value k-point, away from Γ, VASP relaxed six defect structures with PBEsol, and then, with r²SCAN+rVV10, the best at each charge that the defect held. A relaxation stops, often at its first step in the second functional, once it is predicted to gain under 4 meV more in the first or 8 meV in the second, and that gain is counted. One that runs out of steps may have up to 50 meV left. The size correction (after Kumagai and Oba) uses a static permittivity of 15.7 to 16.3 by axis.", "Only the nearest neighbours are listed, so longer bonds may be left out.", "The remaining notes are on the crystal's structure and ground state.", "Without spin–orbit coupling, a narrow gap in r²SCAN+rVV10 of a compound of Sb, Te, Hg or Tl can be too wide as well as too narrow.", "With spin–orbit coupling a gap in r²SCAN+rVV10 is usually too narrow, so it needn't be nearer the real one than the gap without."], "caution": "Some of these results are doubtful; see the notes after them.", "values": {"host_band_gap_eV": 1.26, "stable_charges": [0, -1, -2], "further_charges_may_be_stable": true, "transition_levels": [{"charges": "0/-1", "above_valence_band_eV": null, "below_conduction_band_eV": null}, {"charges": "-1/-2", "above_valence_band_eV": null, "below_conduction_band_eV": null}]}, "structure": {"cell": {"a": 5.934, "c": 11.879}, "sites": [["Ga", "8d", 0.2056, 0.25, 0.125], ["Ge", "4a", 0, 0, 0], ["Te", "4b", 0, 0, 0.5]], "relaxed_in": "r²SCAN+rVV10", "starting_structure": "a calculated one from the Alexandria database"}, "ground_state": {"method": "r²SCAN+rVV10", "program": "our DFT code", "energy_above_hull_meV_per_atom": 0, "magnetic_order": "none"}, "notes_on_the_results": {"notes": ["VASP then ran DD-RSH-CAM on three of the defect's structures and on the perfect cell, with the atoms held. Those are the states that were stable in r²SCAN or might become so, and the hybrid hasn't tested any other charge. The valence-band top is the perfect cell's highest level, moved by r²SCAN's step from its k-point to the true top, and the gap of 1.3 eV is DD-RSH-CAM's by our DFT code. These values leave out spin–orbit coupling, which narrows the ground state's gap by 0.17 eV. DD-RSH-CAM's share of exact exchange falls from 100% at short range to 7% at long range, which is the inverse of the crystal's electronic permittivity, and is half way between at 0.4 Å.", "A carrier is widely spread in the hybrid. In so small a cell its exchange with itself and the size correction then make its level too deep, so that isn't settled. In our tests such acceptors came out 0.15 to 0.35 eV deeper than measured.", "As the Fermi level rises through the gap, the defect's charge goes from 0 to −1, then −2. (0/−1) isn't settled, and came out 0.06 eV above the valence-band top and 1.19 eV below the conduction-band bottom. (−1/−2) isn't settled, and came out 0.30 eV above the valence-band top and 0.96 eV below the conduction-band bottom. No positive state was found to be stable in the gap.", "Counting from the valence-band top, the study from r²SCAN+rVV10's energies, in HSE06's gap of 1.1 eV, has (0/−1) not settled; (−1/−2) at 0.13 eV. That puts (−1/−2) 1.00 eV below HSE06's conduction-band bottom.", "At a charge of −2, it has 4 Ga at 2.45 Å, where Te had 4 Ga at 2.73 Å. At a charge of −1, with one unpaired electron and 46% of the atoms' spin on three Ge and two Ga, it has 4 Ga at 2.45 to 2.49 Å, where Te had 4 Ga at 2.73 Å. At a charge of 0, it has 4 Ga at 2.45 to 2.54 Å, where Te had 4 Ga at 2.73 Å.", "At a charge of 0 and −1 a carrier has a wide orbital, which in so small a cell gains up to 0.13 eV too much by exchange with itself, so it may be bound that much less.", "No run was made at a positive charge, since the search stops where PBEsol shows no level of the defect's own for more holes, so such a state isn't ruled out."]}, "run_times": {"this_property": ["Our DFT code, r²SCAN DFPT permittivity and Born charges with their ground state (8 atoms, 200 k-points, further k-points of its own for the field's response): 8.3 min on 4 vCPUs (Intel Xeon Platinum 8259CL).", "Our DFT code, RPA@r²SCAN dielectric matrix at one q-point with its ground state (8 atoms, 4 k-points, 873 empty bands, 150 eV screening cutoff): 18 s on 16 vCPUs (AMD EPYC).", "Our DFT code, DD-RSH-CAM single point (8 atoms, 75 k-points): 37 s on 16 vCPUs (AMD EPYC).", "Our DFT code, DD-RSH-CAM's screened stand-in single point with band energies (8 atoms, 75 k-points, bands at 3 k-points): 78 s on 16 vCPUs (AMD EPYC).", "Our DFT code, r²SCAN single point, 2 runs (8 atoms): 12 s (75 k-points) and 16 s (200 k-points) on 4 vCPUs (Intel Xeon).", "Our DFT code, r²SCAN single point with band energies, 3 runs (8 atoms): from 6 s (5×5×5 k-mesh, bands at 4 k-points) to 23 s (147 k-points, bands at 3 k-points) on 4 vCPUs, summing to 51 s.", "Our DFT code, HSE06 single point with band energies (8 atoms, 75 k-points, bands at 3 k-points): 58 s on 16 vCPUs (AMD EPYC).", "Our DFT code, r²SCAN DFPT Γ-point phonons, permittivity and Born charges with their ground state (8 atoms, 200 k-points, further k-points of its own for the field's response): 3.3 min on 4 vCPUs (AMD EPYC 9R45).", "pydefect, finite-size charge corrections, 7 runs: 2 to 3 s each on 4 vCPUs (AMD EPYC), summing to 16 s.", "Its runs, timed or not, include those on the perfect crystal, and the semilocal search for the defect's structures."]}}